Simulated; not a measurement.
{"formula": "KMnH2BP2O9", "space_group": "P2_1/c", "property": "magnetic ground state among collinear orders", "method": {"name": "r²SCAN+U (U = 1.7 eV on Mn)", "program": "dft", "known_error": "On oxides and halides with a U in our tests, it told rightly whether a magnet has a net moment or is an antiferromagnet in 158 of 184, missed measured ordered moments by 0.3 μB on average, and gave an order to 10 of 11 that really have none. Its competing phases and elements may have used any of our builds. Put on one zero, their energies agreed within 0.13 meV per atom in nine of ten, but about one magnetic run in fifty ended in another state."}, "notes": ["The moments are spins alone, and a site's is that within a sphere whose radius is about 0.4 of its atom's shortest bond.", "A label such as O4 counts that element's sites, in the structure's order.", "In our tests on oxides of divalent Mn or Ni, the gap in r²SCAN with a U was mostly too narrow, by up to 1.8 eV."], "caution": "Some of these results are doubtful; see the notes after them.", "structure": {"cell": {"a": 6.66, "b": 12.081, "c": 9.802, "beta": 109.12}, "sites": [["K", "4e", 0.1561, 0.1693, 0.1227], ["Mn", "4e", 0.3928, 0.0848, 0.5919], ["H", "4e", 0.227, 0.675, 0.7165], ["H", "4e", 0.3656, 0.6238, 0.2045], ["B", "4e", 0.2724, 0.5341, 0.3464], ["P", "4e", 0.0663, 0.5723, 0.8326], ["P", "4e", 0.5015, 0.6651, 0.566], ["O", "4e", 0.0435, 0.5287, 0.2635], ["O", "4e", 0.0701, 0.1145, 0.5829], ["O", "4e", 0.0835, 0.6687, 0.7281], ["O", "4e", 0.2908, 0.5344, 0.9181], ["O", "4e", 0.2891, 0.6245, 0.4511], ["O", "4e", 0.3326, 0.0714, 0.9224], ["O", "4e", 0.402, 0.5536, 0.2536], ["O", "4e", 0.4136, 0.2323, 0.4819], ["O", "4e", 0.4615, 0.6813, 0.7093]], "relaxed_in": "r²SCAN+U (U = 1.7 eV on Mn)", "starting_structure": "a calculated one from the Materials Project"}, "values": {"magnetic_order": "antiferromagnetic", "kind_of_order_is_decided_in_this_method": true, "net_moment_μB_per_formula_unit": 0.0, "site_moments_μB": {"Mn": [4.24, -4.24], "O4": [0.03, -0.03]}, "list_of_orders": [{"order": "the ground state's order (spins opposed in none of the Mn–Mn pairs at 3.34 Å, all at 5.35 Å and all at 6.32 Å)", "energy_meV_per_magnetic_atom": -1.2}, {"order": "spins opposed in none of the Mn–Mn pairs at 3.34 Å, all at 5.35 Å and half at 6.32 Å", "energy_meV_per_magnetic_atom": -1.0}, {"order": "spins opposed in none of the Mn–Mn pairs at 3.34 Å, all at 5.35 Å and none at 6.32 Å", "energy_meV_per_magnetic_atom": -0.7}, {"order": "spins opposed in all of the Mn–Mn pairs at 3.34 Å, none at 5.35 Å and all at 6.32 Å", "energy_meV_per_magnetic_atom": -0.5}, {"order": "parallel spins", "energy_meV_per_magnetic_atom": 0}]}, "ground_state": {"method": "r²SCAN+U", "program": "dft", "energy_above_hull_meV_per_atom": 0}, "notes_on_the_results": {"notes": ["By their coarse meshes of k-points, the list's energies can be several meV off.", "Spins are parallel out to 3.34 Å, and opposed in all of the Mn–Mn pairs at 5.35 Å and in all at 6.32 Å. The spins form alternating (102) layers, 3.3 Å apart.", "This is the lowest state found from 13 collinear starts. The list's distances and energies, per Mn, are from rougher runs with fewer k-points, on the structure relaxed from parallel spins. With the full k-points, and relaxed only where that promised a gain, this state lies 1.2 meV per Mn below parallel spins. Relaxing this order promised next to no gain, so its structure is the one to which the parallel start relaxed. The list leaves out further states, from −0.5 up."]}}